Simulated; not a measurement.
{"material": "amorphous SiO₂/largely crystalline HfO₂ with an oxide layer of 50% Lu and 50% Mg", "family": "dipole layers between amorphous silica and largely crystalline hafnia", "design": {"dopant": "Mg", "codopant": "Lu", "share": 50}, "added_cations_1e14_per_cm2": {"Lu": 3.63, "Mg": 3.63}, "method": "Learned potentials made this structure. NEP89 quenched the two films, and PET-MAD relaxed them, and then, with every mass set to 25 u, melted the middle of the stack at 5000 K, held it at 3200 K for 4.5 ps, cooled it to 1400 K in 9 ps and then to 100 K, and relaxed it. r²SCAN at 500 eV (PAW, Γ point, dipole correction) then relaxed it for up to 12 steps, towards 0.12 eV/Å. Atoms tagged 0 stayed where the potentials put them, and those tagged 2 moved as one body. The undoped stacks' and crystalline oxides' values were calculated beforehand in the DFT code, with the same PAW files. A threshold shift is the vacuum step of a blank, which is the same stack with a layer of HfO₂, less this stack's.", "check_against_measurements": "This method missed its check: for six elements, differences between mean shifts were 0.32 V off, where 0.25 was allowed and predicting no change gives 0.44. That supports a large change's direction, and not its size. The other quantities are unchecked. No measured shift was compared for Lu.", "limits": "There is no silicon channel, gate metal or fixed charge, and the layer was put at the interface by hand. The potentials have no explicit long-range electrostatics. PET-MAD's energies favour large dipoles more than r²SCAN's do, so it probably exaggerates differences between layers. The slab's free faces can set its gap. The melt's height is fixed by an assumed volume for each oxide, which the added thickness mostly repeats.", "note": "This is one small glass. Its step scatters from glass to glass by 0.6 to 1.2 V, depending on the layer, so only the mean of many is a prediction. A state's shares are as the DFT code divides it among the atoms, and another division would give other shares.", "zero_of_the_shifts": "The blank only adds HfO₂ to HfO₂, which should shift nothing, yet its vacuum step lies 0.26 ± 0.05 V from that of the stack with no layer, for an unknown cause. So the zero of these shifts is unsure by about that much, and those from the blank were mostly more negative than the measured ones.", "threshold_shift_of_all_cells_V": {"mean": -0.289, "standard_error": 0.077, "cells": 128, "mean_from_the_stack_with_no_layer": -0.025}, "r2SCAN": {"vacuum_step_hafnia_less_silica_eV": -0.554, "slab_gap_eV": 4.135, "highest_filled_state_shares": {"O": 0.91, "Si": 0.0, "Hf": 0.03, "Lu": 0.05, "Mg": 0.0}, "lowest_empty_state_shares": {"O": 0.46, "Si": 0.02, "Hf": 0.47, "Lu": 0.02, "Mg": 0.03}, "threshold_shift_V": -1.034, "largest_force_left_eV_per_angstrom": 0.051, "dopants": {"Lu": {"effective_coordination_number": 4.85, "oxygen_bond_angstrom": 2.186, "share_of_its_oxygens_on_Si": 0.39, "share_of_its_oxygens_on_Hf": 0.61}, "Mg": {"effective_coordination_number": 4.07, "oxygen_bond_angstrom": 2.029, "share_of_its_oxygens_on_Si": 0.57, "share_of_its_oxygens_on_Hf": 0.43}}, "Si_O_Si_bridges": 42, "oxygens_on_one_Si": 12, "O_O_bonds": 0}, "structure_from_the_learned_potentials": {"cell_angstrom": [10.5, 10.5, 29.0], "elements": "O Si O O Si O O O O O O O Si Si O O Si Si O O Si O O O O O O Si Si O Si Si O Si Si Si O Si O O O Si Si O O O O O Si Si O O Si Si O O O O O O Si O O O O Si O O O O Si O O O O Hf O O Hf O O O O O O O Hf O O O O O O Hf O O O O Hf O O O Hf Hf O O Hf Hf O O O O O O O O Hf O Hf O Hf Hf O Hf O Hf O Hf O Hf Hf O Hf O O Hf O Hf Hf O O Hf O Hf O Lu O O Mg Lu O Mg O Lu Mg O O O O Lu O Mg", "tags": "111010100010011100000100100111111011000101011111000100100001010010110010122222112211112221212122112212111122211111121222122221212111212122211211111111111111111111", "positions_angstrom": [[3.073, 7.676, 13.176], [1.714, 0.041, 14.343], [2.533, 3.202, 10.786], [10.174, 3.996, 5.471], [5.256, 0.321, 11.341], [6.128, 1.006, 5.949], [5.472, 1.535, 10.29], [4.032, 7.667, 8.573], [0.287, 7.834, 7.787], [8.171, 8.088, 8.137], [4.499, 0.93, 12.608], [9.475, 1.37, 5.863], [5.433, 10.312, 6.844], [3.35, 4.478, 9.817], [9.92, 8.448, 10.076], [9.301, 10.132, 11.898], [9.619, 8.668, 8.537], [2.504, 10.096, 7.105], [2.319, 4.42, 5.85], [2.261, 8.677, 6.303], [0.765, 8.012, 6.243], [6.706, 6.805, 10.141], [1.303, 0.606, 6.732], [10.314, 9.224, 5.632], [8.441, 7.671, 12.202], [5.412, 8.695, 6.526], [7.575, 3.194, 5.773], [4.623, 7.402, 13.532], [2.05, 8.547, 12.263], [4.761, 6.545, 14.961], [6.041, 5.712, 11.161], [8.202, 0.766, 11.55], [10.327, 4.044, 10.008], [4.936, 7.294, 7.268], [3.719, 5.651, 15.988], [1.135, 4.266, 10.976], [6.409, 2.52, 8.076], [6.594, 1.3, 9.137], [6.242, 6.45, 7.716], [4.774, 4.902, 10.419], [8.523, 5.543, 8.695], [9.639, 8.524, 11.664], [10.264, 0.127, 6.516], [7.984, 1.058, 9.935], [0.508, 4.198, 12.423], [0.126, 0.013, 14.553], [6.866, 3.147, 17.458], [5.335, 6.569, 12.362], [9.132, 2.937, 6.18], [0.816, 5.0, 6.104], [6.099, 10.469, 8.326], [2.453, 8.27, 10.726], [6.217, 2.586, 6.45], [9.75, 4.507, 8.569], [2.359, 6.44, 16.192], [9.269, 3.171, 7.784], [0.504, 5.069, 7.702], [4.152, 6.164, 6.392], [0.719, 6.55, 5.539], [4.583, 9.582, 10.532], [3.755, 4.588, 6.623], [8.178, 4.694, 14.708], [2.544, 9.824, 8.697], [3.454, 4.271, 8.186], [0.519, 8.094, 12.428], [7.463, 6.754, 8.708], [2.082, 5.433, 10.268], [8.418, 2.067, 12.398], [3.888, 0.28, 6.703], [4.923, 3.544, 6.124], [3.454, 8.82, 9.604], [9.679, 10.195, 7.979], [1.324, 0.692, 19.685], [2.686, 2.43, 21.509], [10.461, 2.422, 21.703], [4.091, 7.672, 21.999], [2.719, 0.673, 23.46], [7.97, 0.674, 23.46], [9.286, 9.621, 15.731], [6.816, 7.569, 19.578], [10.454, 5.918, 21.708], [7.964, 4.173, 23.474], [1.613, 4.154, 19.244], [4.62, 5.6, 17.332], [7.283, 6.231, 17.118], [6.45, 0.837, 18.679], [9.338, 4.169, 21.999], [2.715, 4.17, 23.469], [0.28, 0.667, 23.518], [9.172, 0.422, 19.706], [2.678, 5.916, 21.512], [7.509, 10.371, 14.866], [7.928, 5.916, 21.513], [8.084, 5.916, 19.109], [7.937, 2.432, 21.513], [10.461, 9.417, 21.7], [2.389, 1.534, 14.438], [3.79, 7.791, 19.927], [1.428, 2.421, 23.091], [7.967, 7.67, 23.464], [9.305, 7.663, 19.833], [5.526, 7.676, 23.529], [4.676, 10.403, 18.111], [10.449, 1.031, 18.155], [2.082, 10.144, 12.727], [4.132, 3.763, 19.861], [4.091, 4.173, 21.998], [6.679, 2.424, 23.096], [5.207, 9.421, 21.707], [5.35, 0.046, 16.215], [6.385, 4.87, 19.383], [2.816, 9.645, 17.852], [10.464, 7.887, 15.748], [4.186, 2.123, 17.85], [1.515, 2.129, 17.504], [0.276, 7.67, 23.524], [1.633, 8.242, 16.696], [5.53, 0.673, 23.521], [9.342, 7.668, 21.996], [5.524, 4.173, 23.527], [8.092, 9.236, 19.37], [4.096, 0.675, 21.995], [2.715, 7.67, 23.466], [6.674, 5.922, 23.099], [5.212, 2.425, 21.706], [5.8, 2.909, 19.161], [5.204, 5.924, 21.712], [2.07, 9.28, 19.616], [2.685, 9.42, 21.51], [5.129, 6.717, 18.942], [0.564, 5.714, 19.431], [9.064, 1.199, 16.682], [1.427, 9.417, 23.091], [1.368, 7.574, 18.791], [7.937, 9.42, 21.511], [2.611, 2.404, 19.302], [0.273, 4.168, 23.525], [9.348, 0.669, 21.993], [6.677, 9.422, 23.093], [3.912, 0.594, 19.901], [5.16, 8.41, 17.803], [1.423, 5.917, 23.095], [7.88, 9.33, 17.379], [7.078, 1.272, 16.575], [5.484, 8.735, 13.883], [9.035, 6.261, 15.886], [2.416, 9.432, 15.275], [6.76, 10.425, 11.96], [5.662, 0.59, 14.218], [8.771, 4.058, 12.755], [9.386, 4.548, 19.921], [2.95, 2.483, 16.138], [0.198, 9.745, 17.44], [6.313, 4.322, 15.781], [2.818, 1.879, 12.517], [6.255, 2.32, 15.069], [8.105, 7.964, 14.989], [9.843, 5.837, 17.848], [7.136, 4.707, 11.689], [6.31, 8.444, 16.032], [3.798, 4.142, 15.442], [7.401, 8.833, 13.295]]}, "structure_after_r2SCAN": {"cell_angstrom": [10.5, 10.5, 29.0], "elements": "O Si O O Si O O O O O O O Si Si O O Si Si O O Si O O O O O O Si Si O Si Si O Si Si Si O Si O O O Si Si O O O O O Si Si O O Si Si O O O O O O Si O O O O Si O O O O Si O O O O Hf O O Hf O O O O O O O Hf O O O O O O Hf O O O O Hf O O O Hf Hf O O Hf Hf O O O O O O O O Hf O Hf O Hf Hf O Hf O Hf O Hf O Hf Hf O Hf O O Hf O Hf Hf O O Hf O Hf O Lu O O Mg Lu O Mg O Lu Mg O O O O Lu O Mg", "tags": "111010100010011100000100100111111011000101011111000100100001010010110010122222112211112221212122112212111122211111121222122221212111212122211211111111111111111111", "positions_angstrom": [[2.974, 7.666, 13.125], [1.555, 0.067, 14.249], [2.494, 3.223, 10.768], [10.174, 3.996, 5.471], [5.226, 0.31, 11.304], [6.128, 1.006, 5.949], [5.447, 1.53, 10.263], [4.032, 7.667, 8.573], [0.287, 7.834, 7.787], [8.171, 8.088, 8.137], [4.433, 0.907, 12.549], [9.475, 1.37, 5.863], [5.433, 10.312, 6.844], [3.321, 4.49, 9.811], [9.91, 8.428, 10.069], [9.31, 10.172, 11.822], [9.619, 8.668, 8.537], [2.504, 10.096, 7.105], [2.319, 4.42, 5.85], [2.261, 8.677, 6.303], [0.765, 8.012, 6.243], [6.69, 6.811, 10.129], [1.303, 0.606, 6.732], [10.314, 9.224, 5.632], [8.35, 7.739, 12.161], [5.412, 8.695, 6.526], [7.575, 3.194, 5.773], [4.522, 7.412, 13.474], [1.966, 8.547, 12.217], [4.642, 6.555, 14.898], [5.999, 5.727, 11.139], [8.178, 0.774, 11.522], [10.32, 4.046, 10.004], [4.936, 7.294, 7.268], [3.552, 5.685, 15.897], [1.115, 4.302, 10.973], [6.409, 2.52, 8.076], [6.594, 1.3, 9.137], [6.242, 6.45, 7.716], [4.744, 4.916, 10.398], [8.523, 5.543, 8.695], [9.581, 8.552, 11.644], [10.264, 0.127, 6.516], [7.988, 1.086, 9.91], [0.479, 4.277, 12.418], [-0.034, 0.07, 14.44], [6.674, 3.155, 17.405], [5.265, 6.589, 12.316], [9.132, 2.937, 6.18], [0.816, 5.0, 6.104], [6.099, 10.469, 8.326], [2.398, 8.26, 10.69], [6.217, 2.586, 6.45], [9.75, 4.507, 8.569], [2.202, 6.499, 16.07], [9.269, 3.171, 7.784], [0.504, 5.069, 7.702], [4.152, 6.164, 6.392], [0.719, 6.55, 5.539], [4.565, 9.554, 10.518], [3.755, 4.588, 6.623], [8.035, 4.688, 14.66], [2.544, 9.824, 8.697], [3.454, 4.271, 8.186], [0.444, 8.082, 12.411], [7.463, 6.754, 8.708], [2.06, 5.459, 10.251], [8.379, 2.076, 12.37], [3.888, 0.28, 6.703], [4.923, 3.544, 6.124], [3.431, 8.804, 9.6], [9.679, 10.195, 7.979], [1.075, 0.798, 19.577], [2.403, 2.518, 21.388], [10.178, 2.51, 21.583], [3.807, 7.76, 21.878], [2.436, 0.762, 23.339], [7.687, 0.762, 23.34], [9.119, 9.687, 15.64], [6.552, 7.643, 19.439], [10.171, 6.007, 21.587], [7.681, 4.261, 23.354], [1.357, 4.219, 19.153], [4.41, 5.611, 17.263], [7.078, 6.3, 16.985], [6.231, 0.826, 18.631], [9.054, 4.257, 21.879], [2.431, 4.259, 23.349], [-0.003, 0.755, 23.398], [8.935, 0.5, 19.581], [2.395, 6.004, 21.391], [7.358, 10.426, 14.754], [7.645, 6.005, 21.393], [7.847, 6.009, 18.991], [7.654, 2.521, 21.393], [10.178, 9.505, 21.579], [2.256, 1.547, 14.337], [3.535, 7.885, 19.816], [1.145, 2.51, 22.971], [7.684, 7.758, 23.344], [9.037, 7.764, 19.72], [5.243, 7.765, 23.408], [4.453, 10.412, 18.018], [10.238, 1.118, 18.038], [1.969, 10.158, 12.637], [3.9, 3.841, 19.738], [3.807, 4.261, 21.878], [6.396, 2.513, 22.975], [4.924, 9.509, 21.586], [5.184, 0.045, 16.15], [6.168, 4.921, 19.28], [2.586, 9.726, 17.739], [10.294, 7.95, 15.669], [3.996, 2.156, 17.757], [1.317, 2.201, 17.375], [-0.007, 7.758, 23.403], [1.454, 8.28, 16.612], [5.247, 0.761, 23.401], [9.059, 7.756, 21.875], [5.24, 4.261, 23.407], [7.816, 9.352, 19.268], [3.813, 0.763, 21.874], [2.432, 7.758, 23.346], [6.391, 6.01, 22.978], [4.928, 2.514, 21.586], [5.582, 2.964, 19.099], [4.921, 6.013, 21.592], [1.811, 9.382, 19.497], [2.402, 9.508, 21.39], [4.864, 6.756, 18.877], [0.333, 5.792, 19.356], [8.87, 1.264, 16.56], [1.144, 9.505, 22.971], [1.135, 7.646, 18.69], [7.654, 9.508, 21.391], [2.382, 2.478, 19.173], [-0.01, 4.257, 23.405], [9.064, 0.757, 21.873], [6.394, 9.51, 22.973], [3.642, 0.641, 19.784], [4.876, 8.398, 17.675], [1.14, 6.005, 22.975], [7.666, 9.423, 17.264], [6.888, 1.283, 16.526], [5.351, 8.76, 13.819], [8.878, 6.301, 15.795], [2.24, 9.451, 15.174], [6.738, 10.424, 11.889], [5.495, 0.587, 14.198], [8.721, 4.066, 12.751], [9.132, 4.64, 19.812], [2.779, 2.528, 16.032], [0.016, 9.834, 17.336], [6.138, 4.336, 15.714], [2.738, 1.824, 12.431], [6.045, 2.336, 15.022], [7.951, 8.004, 14.91], [9.632, 5.922, 17.762], [7.08, 4.711, 11.677], [6.146, 8.405, 15.982], [3.62, 4.185, 15.329], [7.271, 8.866, 13.251]]}, "run_times": ["melt and quench of 2 cells with the learned potential PET-MAD, 64 runs (162 atoms): 2,270 to 4,951 s each on 4 vCPUs (AMD EPYC, Intel Xeon).", "r²SCAN relaxation, 128 runs (162 atoms): 87 to 965 s each on 16 vCPUs (AMD EPYC, Intel Xeon).", "HSE06 single point, 4 runs (162 atoms): 624 to 1,263 s each on 16 vCPUs (AMD EPYC, Intel Xeon)."]}